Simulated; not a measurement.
{"formula": "BaTiO3", "space_group": "P6_3/mmc", "property": "effective masses", "method": {"name": "r²SCAN without spin–orbit coupling or phonons, as the bare bands' conductivity masses, averaged over each edge's carriers at 300 K", "program": "The DFT code and BoltzTraP2 26.3.1", "known_error": "In our tests against HSE06 with spin–orbit coupling, r²SCAN's mean masses were 8% off for the electrons of 12 semiconductors and 13% off for the holes of nine, which were mostly too light."}, "notes": ["A carrier's mass is the harmonic mean over directions.", "The distance to the next band is the least at one k-point, among the states within 0.1 eV of the edge.", "The remaining notes are on the crystal's structure and ground state.", "The crystal lies 8 meV per atom above another structure of this formula, a measured one (COD 9016624) in space group R3m.", "A real form can lie above another if it is made at high pressure or temperature. DFT can also misrank two forms, as r²SCAN puts rutile above anatase, and hcp Co above bcc.", "The gap in r²SCAN is typically 20 to 30% too narrow, by our tests."], "structure": {"cell": {"a": 5.727, "c": 13.954}, "sites": [["Ba", "2b", 0, 0, 0.25], ["Ba", "4f", "1/3", "2/3", 0.097], ["Ti", "2a", 0, 0, 0], ["Ti", "4f", "1/3", "2/3", 0.6537], ["O", "6h", 0.5179, 0.0358, 0.25], ["O", "12k", 0.1652, 0.3304, 0.5806]], "relaxed_in": "r²SCAN", "starting_structure": "a measured one from the Crystallography Open Database"}, "values": {"electron_mass_mₑ": 0.86, "electron_masses_by_direction_mₑ": {"in the ab plane": 0.82, "along c": 0.95}, "electron_density_of_states_mass_mₑ": 0.79, "effective_density_of_conduction_states_at_300_K_per_cm3": 1.8e+19, "conduction_bottom_at": "Γ", "distance_to_the_next_conduction_band_eV": 0.13, "hole_mass_mₑ": 2.6, "hole_masses_by_direction_mₑ": {"in the ab plane": 2.6, "along c": 2.8}, "hole_density_of_states_mass_mₑ": 2.7, "effective_density_of_valence_states_at_300_K_per_cm3": 1.1e+20, "valence_top_at": "Γ", "distance_to_the_next_valence_band_eV": 0.0}, "measured": ["Measured on BaTiO3 (P4mm): electron mass 6.5 m_e.", "Measured on BaTiO3 (phase not stated): electron mass 10 m_e (smallest effective mass, slightly oxygen-deficient).", "Measured on BaTiO3 (P4mm): electron mass 6.5 m_e (n-type)."], "ground_state": {"method": "r²SCAN", "program": "dft", "energy_above_hull_meV_per_atom": 8, "magnetic_order": "none"}, "run_times": {"this_property": ["r²SCAN single point with band energies, 6 runs (30 atoms, 32 k-points): from 9 s (bands at 16 k-points) to 40 s (bands at 320 k-points) on 16 vCPUs (AMD EPYC), summing to 1.9 min.", "BoltzTraP2, band interpolation and Boltzmann transport (30 atoms, 15 bands, 141 irreducible k-points): 11 s on 4 vCPUs (AMD EPYC).", "Together these used 32 vCPU-minutes."]}}